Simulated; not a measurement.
{"formula": "Pr3Si2O7Cl3", "space_group": "P2_1", "property": "dielectric response", "method": {"name": "r²SCAN perturbation theory, at 0 K", "program": "our DFT code", "known_error": "In our tests against measurements, in r²SCAN, electronic permittivities of main-group and closed-shell compounds were typically 4% too high (65 crystals), and static ones under 20 were 4% off (85, mostly measured at room temperature); in oxides with 4f in the core, three electronic ones were within 7% and four static ones under 30 were 1 to 22% off."}, "notes": ["The indices and the reflectance, at normal incidence, hold well below the gap and above the vibrations, and the polarisability is by Clausius and Mossotti's relation. A single permittivity is a mean over directions, and the single index and the reflectance follow from the mean electronic permittivity. The principal indices are listed lowest first, and the birefringence is their spread.", "Tensors have x along a and y in the plane of a and b, and a Born tensor is that of the atom at its site's listed position, with a row for each direction of the field. An element's sites are numbered in the structure's order.", "The listed frequencies are harmonic, at Γ and transverse, with each degenerate set given once. Stability away from Γ wasn't calculated.", "The static permittivity is for a cell that keeps its shape, so it leaves out any part from a piezoelectric strain.", "The remaining notes are on the crystal's structure and ground state.", "Pr is calculated as trivalent, with its 4f electrons held in the core, so their moment and levels are left out. Its PAW file is pslibrary's, regenerated with an added f projector that was set by agreement with VASP.", "Pr's filled 4f level can really lie above the anions' bands, and narrow the gap greatly.", "The gap in r²SCAN is usually too narrow, unless a real 4f level lies inside it."], "values": {"static_permittivity": 12.5, "electronic_permittivity": 3.57, "ionic_permittivity": 8.96, "refractive_index": 1.89, "principal_refractive_indices": [1.873, 1.888, 1.907], "birefringence": 0.034, "reflectance_below_the_gap": 0.095, "electronic_polarisability_Å3_per_formula_unit": 26.5, "static_permittivity_tensor": [[12.4, 0, 1.1], [0, 13.0, 0], [1.1, 0, 12.2]], "electronic_permittivity_tensor": [[3.64, 0, 0], [0, 3.51, 0], [0, 0, 3.56]], "born_charges_e": [{"site": "Pr1", "mean": 4.12, "tensor": [[4.28, -0.04, -0.12], [-0.03, 3.94, 0.18], [-0.15, 0.2, 4.14]]}, {"site": "Pr2", "mean": 4.03, "tensor": [[4.05, -0.03, 0.08], [-0.04, 3.79, 0.43], [0.05, 0.42, 4.25]]}, {"site": "Pr3", "mean": 4.05, "tensor": [[3.95, -0.38, 0.15], [-0.4, 4.4, -0.13], [0.22, -0.15, 3.8]]}, {"site": "Si1", "mean": 3.24, "tensor": [[3.07, -0.33, -0.05], [-0.15, 3.47, -0.43], [-0.17, -0.07, 3.19]]}, {"site": "Si2", "mean": 3.35, "tensor": [[3.39, -0.06, -0.17], [-0.06, 2.96, 0.16], [0.07, -0.04, 3.7]]}, {"site": "O1", "mean": -2.17, "tensor": [[-2.12, -0.06, 0.06], [0.01, -2.31, -0.11], [0.02, 0, -2.08]]}, {"site": "O2", "mean": -2.12, "tensor": [[-1.78, 0.21, -0.3], [0.14, -3.02, -0.21], [-0.34, -0.37, -1.55]]}, {"site": "O3", "mean": -2.2, "tensor": [[-1.97, -0.14, -0.06], [-0.15, -2.3, -0.19], [-0.11, -0.09, -2.33]]}, {"site": "O4", "mean": -1.99, "tensor": [[-1.41, -0.08, -0.05], [-0.15, -1.69, 0.73], [-0.07, 0.71, -2.86]]}, {"site": "O5", "mean": -2.12, "tensor": [[-2.66, -0.33, -0.01], [-0.31, -1.3, 0.17], [-0.09, 0.1, -2.39]]}, {"site": "O6", "mean": -2.17, "tensor": [[-1.99, -0.34, 0.22], [-0.3, -2.31, -0.77], [0.24, -0.74, -2.22]]}, {"site": "O7", "mean": -2.11, "tensor": [[-2.52, 0.13, 0.2], [0.13, -2.07, 0.3], [0.22, 0.22, -1.74]]}, {"site": "Cl1", "mean": -1.3, "tensor": [[-1.37, -0.07, 0.04], [-0.04, -1.66, -0.31], [0.12, -0.29, -0.88]]}, {"site": "Cl2", "mean": -1.31, "tensor": [[-1.45, -0.08, 0.07], [-0.05, -1.0, 0.36], [0.06, 0.36, -1.46]]}, {"site": "Cl3", "mean": -1.31, "tensor": [[-1.47, -0.04, -0.07], [-0.05, -0.9, 0.29], [-0.06, 0.32, -1.57]]}], "infrared_active_frequencies_cm-1": [59, 67, 78, 81, 84, 84, 95, 100, 105, 109, 111, 118, 119, 126, 128, 135, 138, 140, 149, 149, 156, 158, 161, 163, 171, 172, 175, 180, 184, 185, 188, 192, 195, 198, 201, 204, 205, 221, 224, 225, 227, 239, 241, 254, 261, 270, 274, 288, 292, 297, 305, 330, 330, 346, 352, 373, 375, 418, 420, 428, 430, 460, 464, 484, 497, 504, 510, 543, 546, 550, 562, 669, 672, 846, 850, 868, 884, 895, 896, 923, 925, 988, 989, 997, 1029, 1056, 1066], "permittivity_that_each_adds": [0.19, 0.0, 0.47, 0.3, 0.04, 0.2, 0.06, 0.36, 0.29, 0.1, 0.07, 0.53, 0.27, 0.14, 0.61, 0.05, 0.14, 0.65, 0.0, 0.08, 0.08, 0.19, 0.53, 0.46, 0.05, 0.34, 0.03, 0.01, 0.08, 0.0, 0.02, 0.04, 0.0, 0.17, 0.02, 0.01, 0.06, 0.06, 0.0, 0.06, 0.6, 0.01, 0.02, 0.14, 0.02, 0.07, 0.04, 0.13, 0.14, 0.01, 0.05, 0.01, 0.0, 0.01, 0.01, 0.01, 0.0, 0.0, 0.02, 0.01, 0.03, 0.0, 0.0, 0.09, 0.11, 0.0, 0.14, 0.03, 0.07, 0.01, 0.03, 0.0, 0.0, 0.01, 0.03, 0.06, 0.03, 0.01, 0.01, 0.0, 0.08, 0.01, 0.03, 0.05, 0.03, 0.01, 0.03], "other_optical_frequencies_cm-1": [], "highest_polar_longitudinal_frequency_cm-1": 1087}, "structure": {"cell": {"a": 5.329, "b": 12.132, "c": 7.968, "beta": 110.73}, "sites": [["Pr", "2a", 0.1115, 0, 0.0802], ["Pr", "2a", 0.1755, 0.4775, 0.4697], ["Pr", "2a", 0.3562, 0.7539, 0.7977], ["Si", "2a", 0.2208, 0.1629, 0.4351], ["Si", "2a", 0.4303, 0.0507, 0.8166], ["O", "2a", 0.0445, 0.5943, 0.6925], ["O", "2a", 0.129, 0.289, 0.4026], ["O", "2a", 0.2238, 0.9479, 0.8035], ["O", "2a", 0.2559, 0.1224, 0.638], ["O", "2a", 0.2834, 0.5132, 0.1929], ["O", "2a", 0.4429, 0.112, -0.002], ["O", "2a", 0.47, 0.1253, 0.3759], ["Cl", "2a", 0.0152, 0.755, 0.0048], ["Cl", "2a", 0.2871, 0.8781, 0.4425], ["Cl", "2a", 0.3754, 0.3817, 0.8332]], "relaxed_in": "r²SCAN", "starting_structure": "a measured one from the Crystallography Open Database"}, "ground_state": {"method": "r²SCAN", "program": "our DFT code", "energy_above_hull_meV_per_atom": 1, "magnetic_order_without_4f_moments": "none"}, "notes_on_the_results": {"notes": ["Of the 8.96 that the ions add to the mean permittivity, 0.65 comes from the vibration at 140 cm⁻¹ (kinetic energy 58% Cl, 28% Pr and 12% O). The lowest vibration that adds 0.1 or more is at 59 cm⁻¹ (72% Pr and 14% O), and adds 0.19. The polar vibrations' mean frequency, weighted by what each adds and taken over inverse squares, is 128 cm⁻¹.", "The lowest optical vibration's kinetic energy is 72% Pr and 14% O, and the highest one's 78% O and 22% Si."]}, "run_times": {"this_property": ["Our DFT code, r²SCAN DFPT Γ-point phonons, permittivity and Born charges with their ground state (30 atoms, 24 k-points, 96-point k-mesh for the field's response in a reduced basis): 38 min on 16 vCPUs (Intel Xeon)."]}}